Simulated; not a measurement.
{"material": "amorphous Ta₀.₉Sn₀.₁O₂.₄₅ on 4H-SiC", "family": "amorphous insulators on GaN and silicon carbide", "design": {"channel": "4H-SiC", "host": "Ta", "guest": "Sn", "share": 0.1, "nitrogen": 0}, "what": "one periodic stack of amorphous Ta₀.₉Sn₀.₁O₂.₄₅ and 4H-SiC(0001), with two interfaces", "formula": "Sn3Ta24C120H24O78Si120", "method": "Quenched from the melt with the learned potential PET-MAD, and partly relaxed in r²SCAN with the channel's inner planes held. The barriers use this stack's line-up, HSE06 edges for the channel, and dielectric-dependent PBE0 edges for the vibrating glass. The channel is two mirrored halves, whose backs are capped with hydrogen and face each other across a gap.", "check_against_measurements": {"summary": "Barriers for holes were compared with 18 photoemission values from three groups, mostly of simple oxides on GaN. A change of insulator within one group's values was 0.63 eV off, against 1.03 eV for predicting no change, but among the metal oxides alone it was hardly better than predicting no change. Barriers for electrons failed the same check (1.6 eV off, no better than no change), and oxynitrides, the interface's own dipole and the other properties are unchecked.", "properties": {"barrier for holes": {"bar": "missed, with an error in a change of 0.63 eV, where 0.5 was allowed and predicting no change gives 1.03", "least_change_taken_as_resolved": "0.65 eV"}}, "failed": {"barrier for electrons": "an error in a change of 1.63 eV, against a bar of 0.50 and 1.60 for predicting no change"}}, "known_limit": "Against 12 measured cases on GaN and SiC, ten of this method's conduction edges were within about 0.8 eV, as often high as low. MgO's was about 3 eV too low, and that of an oxide of Al and Ti 1.5 eV too high. So a change in the barrier for electrons between insulators was no better than predicting none.", "caveats": ["By our own rule, a cell is partly crystallised if its cations' strongest Bragg peak is over half a perfect crystal's. Glassy ones have 0.15 to 0.4 of it, and some lie between.", "The hybrid's gaps of these glasses can miss those of real films by about 2 eV either way. Silica's is 9.9 eV against a measured 8.9 (Afanas'ev and Stesmans, 2000), and MgO's barriers on GaN are 2.3 eV for holes and 0.1 for electrons, against a measured 1.2 and 2.8 (Supardan and colleagues, 2019)."], "quench_ps": 13.8, "partly_crystallised": false, "strongest_bragg_peak_of_the_cations": 0.389, "barriers_ev": {"electrons": 0.47, "holes": 2.052}, "r2scan_gap_at_one_k_point_ev": 2.359, "largest_force_left_ev_angstrom": 0.411, "structure_from_learned_potential": {"lattice_angstrom": [[9.228, 5.328, 0.0], [-9.228, 5.328, 0.0], [0.0, 0.0, 45.512]], "sites_fractional": [["Si", 0.9978, 0.5013, 0.604], ["Si", 0.1643, 0.8372, 0.6009], ["Si", 0.0013, 0.0054, 0.6017], ["Si", 0.1627, 0.3326, 0.6029], ["Si", 0.3337, 0.6733, 0.6032], ["Si", 0.3334, 0.1725, 0.6016], ["Si", 0.5017, 0.5026, 0.6011], ["Si", 0.6634, 0.8329, 0.6011], ["Si", 0.4984, 0.9997, 0.602], ["Si", 0.6638, 0.334, 0.6012], ["Si", 0.833, 0.6722, 0.6008], ["Si", 0.83, 0.1676, 0.6017], ["C", 0.1649, 0.6681, 0.5892], ["C", 0.3337, 0.0038, 0.5887], ["C", 0.1664, 0.1697, 0.5877], ["C", 0.3318, 0.5026, 0.5901], ["C", 0.4987, 0.8353, 0.5876], ["C", 0.4996, 0.336, 0.5873], ["C", 0.6657, 0.6684, 0.5871], ["C", 0.8323, 0.0008, 0.5885], ["C", 0.6636, 0.1674, 0.5879], ["C", 0.8323, 0.5024, 0.5891], ["C", 0.9988, 0.8376, 0.5873], ["C", 0.9986, 0.3358, 0.5888], ["Si", 0.1662, 0.6664, 0.5473], ["Si", 0.3337, 0.0008, 0.547], ["Si", 0.1665, 0.1671, 0.5467], ["Si", 0.3327, 0.5005, 0.5475], ["Si", 0.4996, 0.8336, 0.5466], ["Si", 0.4999, 0.3337, 0.5464], ["Si", 0.6665, 0.6669, 0.5463], ["Si", 0.8333, 0.0, 0.5469], ["Si", 0.6659, 0.1665, 0.5467], ["Si", 0.8334, 0.5003, 0.5471], ["Si", 0.9997, 0.8342, 0.5464], ["Si", 0.9999, 0.3341, 0.5473], ["C", 0.1667, 0.5, 0.5331], ["C", 0.3333, 0.8333, 0.5331], ["C", 0.1667, 1.0, 0.5331], ["C", 0.3333, 0.3333, 0.5331], ["C", 0.5, 0.6667, 0.5331], ["C", 0.5, 0.1667, 0.5331], ["C", 0.6667, 0.5, 0.5331], ["C", 0.8333, 0.8333, 0.5331], ["C", 0.6667, 1.0, 0.5331], ["C", 0.8333, 0.3333, 0.5331], ["C", 0.0, 0.6667, 0.5331], ["C", 0.0, 0.1667, 0.5331], ["Si", 0.1667, 0.5, 0.4915], ["Si", 0.3333, 0.8333, 0.4915], ["Si", 0.1667, 1.0, 0.4915], ["Si", 0.3333, 0.3333, 0.4915], ["Si", 0.5, 0.6667, 0.4915], ["Si", 0.5, 0.1667, 0.4915], ["Si", 0.6667, 0.5, 0.4915], ["Si", 0.8333, 0.8333, 0.4915], ["Si", 0.6667, 1.0, 0.4915], ["Si", 0.8333, 0.3333, 0.4915], ["Si", 0.0, 0.6667, 0.4915], ["Si", 0.0, 0.1667, 0.4915], ["C", 0.1667, 0.6667, 0.4776], ["C", 0.3333, 0.0, 0.4776], ["C", 0.1667, 0.1667, 0.4776], ["C", 0.3333, 0.5, 0.4776], ["C", 0.5, 0.8333, 0.4776], ["C", 0.5, 0.3333, 0.4776], ["C", 0.6667, 0.6667, 0.4776], ["C", 0.8333, 0.0, 0.4776], ["C", 0.6667, 0.1667, 0.4776], ["C", 0.8333, 0.5, 0.4776], ["C", 0.0, 0.8333, 0.4776], ["C", 0.0, 0.3333, 0.4776], ["Si", 0.1667, 0.6667, 0.4361], ["Si", 0.3333, 0.0, 0.4361], ["Si", 0.1667, 0.1667, 0.4361], ["Si", 0.3333, 0.5, 0.4361], ["Si", 0.5, 0.8333, 0.4361], ["Si", 0.5, 0.3333, 0.4361], ["Si", 0.6667, 0.6667, 0.4361], ["Si", 0.8333, 0.0, 0.4361], ["Si", 0.6667, 0.1667, 0.4361], ["Si", 0.8333, 0.5, 0.4361], ["Si", 0.0, 0.8333, 0.4361], ["Si", 0.0, 0.3333, 0.4361], ["C", 1.0, 0.5, 0.4224], ["C", 0.1667, 0.8333, 0.4224], ["C", 0.0, 0.0, 0.4224], ["C", 0.1667, 0.3333, 0.4224], ["C", 0.3333, 0.6667, 0.4224], ["C", 0.3333, 0.1667, 0.4224], ["C", 0.5, 0.5, 0.4224], ["C", 0.6667, 0.8333, 0.4224], ["C", 0.5, 1.0, 0.4224], ["C", 0.6667, 0.3333, 0.4224], ["C", 0.8333, 0.6667, 0.4224], ["C", 0.8333, 0.1667, 0.4224], ["Si", 1.0, 0.5, 0.3808], ["Si", 0.1667, 0.8333, 0.3808], ["Si", 0.0, 0.0, 0.3808], ["Si", 0.1667, 0.3333, 0.3808], ["Si", 0.3333, 0.6667, 0.3808], ["Si", 0.3333, 0.1667, 0.3808], ["Si", 0.5, 0.5, 0.3808], ["Si", 0.6667, 0.8333, 0.3808], ["Si", 0.5, 1.0, 0.3808], ["Si", 0.6667, 0.3333, 0.3808], ["Si", 0.8333, 0.6667, 0.3808], ["Si", 0.8333, 0.1667, 0.3808], ["C", 0.1667, 0.6667, 0.367], ["C", 0.3333, 0.0, 0.367], ["C", 0.1667, 0.1667, 0.367], ["C", 0.3333, 0.5, 0.367], ["C", 0.5, 0.8333, 0.367], ["C", 0.5, 0.3333, 0.367], ["C", 0.6667, 0.6667, 0.367], ["C", 0.8333, 0.0, 0.367], ["C", 0.6667, 0.1667, 0.367], ["C", 0.8333, 0.5, 0.367], ["C", 0.0, 0.8333, 0.367], ["C", 0.0, 0.3333, 0.367], ["H", 0.1667, 0.6667, 0.3435], ["H", 0.3333, 0.0, 0.3435], ["H", 0.1667, 0.1667, 0.3435], ["H", 0.3333, 0.5, 0.3435], ["H", 0.5, 0.8333, 0.3435], ["H", 0.5, 0.3333, 0.3435], ["H", 0.6667, 0.6667, 0.3435], ["H", 0.8333, 0.0, 0.3435], ["H", 0.6667, 0.1667, 0.3435], ["H", 0.8333, 0.5, 0.3435], ["H", 0.0, 0.8333, 0.3435], ["H", 0.0, 0.3333, 0.3435], ["Si", 0.9984, 0.5011, 0.0001], ["Si", 0.1652, 0.8349, 0.9988], ["Si", 0.003, 0.999, 0.9985], ["Si", 0.1716, 0.3402, 0.9992], ["Si", 0.3368, 0.6701, 0.0007], ["Si", 0.3374, 0.1725, 0.9975], ["Si", 0.503, 0.5073, 0.0001], ["Si", 0.6715, 0.835, 0.0002], ["Si", 0.5036, 0.0023, 0.0004], ["Si", 0.6685, 0.3335, 0.0011], ["Si", 0.8325, 0.6659, 0.0015], ["Si", 0.8332, 0.168, 0.9993], ["C", 0.1677, 0.6692, 0.013], ["C", 0.3341, 0.0027, 0.0122], ["C", 0.1691, 0.1694, 0.012], ["C", 0.336, 0.5032, 0.0146], ["C", 0.5039, 0.8361, 0.0138], ["C", 0.5018, 0.3372, 0.0129], ["C", 0.6685, 0.6688, 0.0149], ["C", 0.8376, 0.0031, 0.0129], ["C", 0.6682, 0.168, 0.0148], ["C", 0.8332, 0.5003, 0.0149], ["C", 0.0004, 0.8334, 0.014], ["C", 0.0016, 0.3347, 0.0129], ["Si", 0.1666, 0.6672, 0.0549], ["Si", 0.3332, 0.0007, 0.0545], ["Si", 0.1671, 0.1671, 0.0543], ["Si", 0.3338, 0.5004, 0.0555], ["Si", 0.5009, 0.8338, 0.0553], ["Si", 0.4999, 0.3338, 0.0549], ["Si", 0.6667, 0.6669, 0.0557], ["Si", 0.8344, 0.0007, 0.0548], ["Si", 0.6671, 0.1669, 0.0556], ["Si", 0.8333, 0.4999, 0.0558], ["Si", 0.0002, 0.8335, 0.0553], ["Si", 0.0003, 0.3334, 0.0548], ["C", 0.1667, 0.5, 0.069], ["C", 0.3333, 0.8333, 0.069], ["C", 0.1667, 1.0, 0.069], ["C", 0.3333, 0.3333, 0.069], ["C", 0.5, 0.6667, 0.069], ["C", 0.5, 0.1667, 0.069], ["C", 0.6667, 0.5, 0.069], ["C", 0.8333, 0.8333, 0.069], ["C", 0.6667, 1.0, 0.069], ["C", 0.8333, 0.3333, 0.069], ["C", 0.0, 0.6667, 0.069], ["C", 0.0, 0.1667, 0.069], ["Si", 0.1667, 0.5, 0.1106], ["Si", 0.3333, 0.8333, 0.1106], ["Si", 0.1667, 1.0, 0.1106], ["Si", 0.3333, 0.3333, 0.1106], ["Si", 0.5, 0.6667, 0.1106], ["Si", 0.5, 0.1667, 0.1106], ["Si", 0.6667, 0.5, 0.1106], ["Si", 0.8333, 0.8333, 0.1106], ["Si", 0.6667, 1.0, 0.1106], ["Si", 0.8333, 0.3333, 0.1106], ["Si", 0.0, 0.6667, 0.1106], ["Si", 0.0, 0.1667, 0.1106], ["C", 0.1667, 0.6667, 0.1245], ["C", 0.3333, 0.0, 0.1245], ["C", 0.1667, 0.1667, 0.1245], ["C", 0.3333, 0.5, 0.1245], ["C", 0.5, 0.8333, 0.1245], ["C", 0.5, 0.3333, 0.1245], ["C", 0.6667, 0.6667, 0.1245], ["C", 0.8333, 0.0, 0.1245], ["C", 0.6667, 0.1667, 0.1245], ["C", 0.8333, 0.5, 0.1245], ["C", 0.0, 0.8333, 0.1245], ["C", 0.0, 0.3333, 0.1245], ["Si", 0.1667, 0.6667, 0.166], ["Si", 0.3333, 0.0, 0.166], ["Si", 0.1667, 0.1667, 0.166], ["Si", 0.3333, 0.5, 0.166], ["Si", 0.5, 0.8333, 0.166], ["Si", 0.5, 0.3333, 0.166], ["Si", 0.6667, 0.6667, 0.166], ["Si", 0.8333, 0.0, 0.166], ["Si", 0.6667, 0.1667, 0.166], ["Si", 0.8333, 0.5, 0.166], ["Si", 0.0, 0.8333, 0.166], ["Si", 0.0, 0.3333, 0.166], ["C", 1.0, 0.5, 0.1797], ["C", 0.1667, 0.8333, 0.1797], ["C", 0.0, 0.0, 0.1797], ["C", 0.1667, 0.3333, 0.1797], ["C", 0.3333, 0.6667, 0.1797], ["C", 0.3333, 0.1667, 0.1797], ["C", 0.5, 0.5, 0.1797], ["C", 0.6667, 0.8333, 0.1797], ["C", 0.5, 1.0, 0.1797], ["C", 0.6667, 0.3333, 0.1797], ["C", 0.8333, 0.6667, 0.1797], ["C", 0.8333, 0.1667, 0.1797], ["Si", 1.0, 0.5, 0.2213], ["Si", 0.1667, 0.8333, 0.2213], ["Si", 0.0, 0.0, 0.2213], ["Si", 0.1667, 0.3333, 0.2213], ["Si", 0.3333, 0.6667, 0.2213], ["Si", 0.3333, 0.1667, 0.2213], ["Si", 0.5, 0.5, 0.2213], ["Si", 0.6667, 0.8333, 0.2213], ["Si", 0.5, 1.0, 0.2213], ["Si", 0.6667, 0.3333, 0.2213], ["Si", 0.8333, 0.6667, 0.2213], ["Si", 0.8333, 0.1667, 0.2213], ["C", 0.1667, 0.6667, 0.2351], ["C", 0.3333, 0.0, 0.2351], ["C", 0.1667, 0.1667, 0.2351], ["C", 0.3333, 0.5, 0.2351], ["C", 0.5, 0.8333, 0.2351], ["C", 0.5, 0.3333, 0.2351], ["C", 0.6667, 0.6667, 0.2351], ["C", 0.8333, 0.0, 0.2351], ["C", 0.6667, 0.1667, 0.2351], ["C", 0.8333, 0.5, 0.2351], ["C", 0.0, 0.8333, 0.2351], ["C", 0.0, 0.3333, 0.2351], ["H", 0.1667, 0.6667, 0.2587], ["H", 0.3333, 0.0, 0.2587], ["H", 0.1667, 0.1667, 0.2587], ["H", 0.3333, 0.5, 0.2587], ["H", 0.5, 0.8333, 0.2587], ["H", 0.5, 0.3333, 0.2587], ["H", 0.6667, 0.6667, 0.2587], ["H", 0.8333, 0.0, 0.2587], ["H", 0.6667, 0.1667, 0.2587], ["H", 0.8333, 0.5, 0.2587], ["H", 0.0, 0.8333, 0.2587], ["H", 0.0, 0.3333, 0.2587], ["O", 0.0161, 0.0163, 0.6381], ["O", 0.165, 0.0732, 0.9144], ["O", 0.6199, 0.7012, 0.789], ["Ta", 0.9939, 0.5038, 0.6831], ["O", 0.349, 0.7714, 0.8772], ["O", 0.6584, 0.0062, 0.9084], ["Sn", 0.6714, 0.8086, 0.7506], ["O", 0.7979, 0.3244, 0.9159], ["O", 0.5209, 0.5543, 0.8498], ["Ta", 0.0521, 0.8803, 0.9317], ["O", 0.5016, 0.1481, 0.9187], ["Ta", 0.5851, 0.2594, 0.7585], ["O", 0.689, 0.4522, 0.7548], ["O", 0.3433, 0.668, 0.9651], ["Ta", 0.1228, 0.4435, 0.7834], ["O", 0.9061, 0.5056, 0.7214], ["O", 0.0292, 0.5846, 0.8649], ["O", 0.8133, 0.1636, 0.9636], ["O", 0.3843, 0.2038, 0.7596], ["Ta", 0.0919, 0.9174, 0.8209], ["O", 0.6391, 0.5078, 0.6845], ["O", 0.6457, 0.8108, 0.6367], ["O", 0.6825, 0.5199, 0.9195], ["O", 0.8484, 0.2942, 0.6883], ["O", 0.146, 0.0192, 0.6851], ["O", 0.5526, 0.0431, 0.8486], ["Ta", 0.4962, 0.6738, 0.8197], ["O", 0.8589, 0.8176, 0.9171], ["Ta", 0.9454, 0.5958, 0.8272], ["O", 0.346, 0.7003, 0.6388], ["O", 0.5225, 0.6962, 0.6857], ["O", 0.9857, 0.6554, 0.9197], ["O", 0.1499, 0.3124, 0.6386], ["O", 0.5239, 0.5049, 0.637], ["O", 0.1584, 0.5209, 0.6934], ["O", 0.5244, 0.201, 0.6853], ["Ta", 0.3593, 0.2087, 0.919], ["O", 0.1947, 0.3703, 0.9638], ["Ta", 0.6711, 0.6815, 0.6656], ["Ta", 0.8261, 0.484, 0.9375], ["O", 0.3213, 0.3142, 0.6863], ["O", 0.2115, 0.6106, 0.7609], ["O", 0.9912, 0.4995, 0.6397], ["O", 0.3412, 0.1978, 0.6372], ["O", 0.152, 0.8383, 0.9628], ["O", 0.6761, 0.3285, 0.9648], ["O", 0.7976, 0.7342, 0.7372], ["O", 0.6185, 0.1925, 0.7951], ["O", 0.9742, 0.4978, 0.9649], ["O", 0.3366, 0.8293, 0.699], ["Ta", 0.1535, 0.6817, 0.895], ["O", 0.521, 0.0124, 0.9649], ["O", 0.4416, 0.2666, 0.8767], ["O", 0.4789, 0.7752, 0.7413], ["Ta", 0.3053, 0.7936, 0.7415], ["O", 0.9115, 0.7663, 0.8339], ["Sn", 0.6726, 0.1668, 0.6635], ["Ta", 0.6604, 0.141, 0.9367], ["O", 0.31, 0.5364, 0.8091], ["O", 0.6483, 0.3207, 0.6375], ["O", 0.3494, 0.1894, 0.9615], ["O", 0.3534, 0.3807, 0.9166], ["O", 0.8354, 0.695, 0.6367], ["O", 0.618, 0.8203, 0.8524], ["O", 0.507, 0.5306, 0.964], ["Ta", 0.3283, 0.5228, 0.9376], ["O", 0.1812, 0.296, 0.7801], ["O", 0.8064, 0.0133, 0.7491], ["O", 0.4429, 0.3264, 0.8125], ["O", 0.3222, 0.0394, 0.8183], ["O", 0.4619, 0.8279, 0.8095], ["Ta", 0.9029, 0.6404, 0.7463], ["O", 0.1514, 0.8486, 0.6361], ["O", 0.8183, 0.6509, 0.9654], ["O", 0.6837, 0.8234, 0.9647], ["Ta", 0.4697, 0.0082, 0.8081], ["O", 0.0201, 0.6991, 0.6837], ["O", 0.1951, 0.5481, 0.9143], ["Ta", 0.1335, 0.1857, 0.6708], ["O", 0.8184, 0.1619, 0.6367], ["O", 0.5144, 0.6728, 0.9162], ["Ta", 0.6771, 0.688, 0.9356], ["Ta", 0.5448, 0.9076, 0.8753], ["O", 0.1908, 0.8711, 0.9015], ["O", 0.1079, 0.9812, 0.7823], ["O", 0.1481, 0.1147, 0.8304], ["Ta", 0.5439, 0.3954, 0.8474], ["O", 0.0068, 0.177, 0.6981], ["O", 0.3963, 0.9537, 0.7669], ["O", 0.5024, 0.9922, 0.6386], ["O", 0.6645, 0.1805, 0.7341], ["Sn", 0.8557, 0.1867, 0.7259], ["Ta", 0.2593, 0.188, 0.793], ["Ta", 0.0206, 0.8505, 0.665], ["O", 0.8396, 0.8265, 0.6823], ["Ta", 0.4635, 0.8256, 0.6711], ["O", 0.1104, 0.7716, 0.7412], ["Ta", 0.4865, 0.3318, 0.6671], ["O", 0.7432, 0.4629, 0.8406], ["O", 0.9108, 0.6144, 0.7864], ["O", 0.1425, 0.7683, 0.8216], ["O", 0.9799, 0.3323, 0.7556], ["O", 0.6339, 0.9884, 0.6856], ["O", 0.0101, 0.9808, 0.9631], ["O", 0.0066, 0.4588, 0.812]]}, "structure_after_r2scan": {"lattice_angstrom": [[9.228, 5.328, 0.0], [-9.228, 5.328, 0.0], [0.0, 0.0, 45.512]], "sites_fractional": [["Si", 0.9985, 0.4987, 0.6046], ["Si", 0.1643, 0.8337, 0.6015], ["Si", 0.0015, 0.0022, 0.602], ["Si", 0.1633, 0.3301, 0.603], ["Si", 0.3338, 0.6705, 0.6033], ["Si", 0.333, 0.1695, 0.6018], ["Si", 0.5022, 0.4993, 0.6012], ["Si", 0.6635, 0.8304, 0.6014], ["Si", 0.4991, 0.9973, 0.6021], ["Si", 0.6639, 0.331, 0.6014], ["Si", 0.834, 0.6697, 0.6009], ["Si", 0.8311, 0.1657, 0.6018], ["C", 0.1649, 0.6656, 0.5895], ["C", 0.3334, 0.001, 0.5892], ["C", 0.1664, 0.1671, 0.588], ["C", 0.3326, 0.5002, 0.5903], ["C", 0.4992, 0.833, 0.5878], ["C", 0.4996, 0.333, 0.5875], ["C", 0.6663, 0.6662, 0.5875], ["C", 0.8326, 0.9986, 0.5889], ["C", 0.6643, 0.1653, 0.588], ["C", 0.8328, 0.5, 0.5895], ["C", 0.9995, 0.8352, 0.5875], ["C", 0.9994, 0.334, 0.5891], ["Si", 0.1661, 0.6659, 0.5475], ["Si", 0.3335, 0.0003, 0.5471], ["Si", 0.1664, 0.1666, 0.5468], ["Si", 0.3329, 0.5, 0.5476], ["Si", 0.4997, 0.8333, 0.5467], ["Si", 0.4999, 0.3331, 0.5465], ["Si", 0.6666, 0.6666, 0.5464], ["Si", 0.8333, 0.9995, 0.5471], ["Si", 0.6659, 0.1661, 0.5468], ["Si", 0.8335, 0.4998, 0.5473], ["Si", 0.9998, 0.8339, 0.5465], ["Si", 0.0001, 0.3339, 0.5474], ["C", 0.1667, 0.5, 0.5331], ["C", 0.3333, 0.8333, 0.5331], ["C", 0.1667, 1.0, 0.5331], ["C", 0.3333, 0.3333, 0.5331], ["C", 0.5, 0.6667, 0.5331], ["C", 0.5, 0.1667, 0.5331], ["C", 0.6667, 0.5, 0.5331], ["C", 0.8333, 0.8333, 0.5331], ["C", 0.6667, 1.0, 0.5331], ["C", 0.8333, 0.3333, 0.5331], ["C", 0.0, 0.6667, 0.5331], ["C", 0.0, 0.1667, 0.5331], ["Si", 0.1667, 0.5, 0.4915], ["Si", 0.3333, 0.8333, 0.4915], ["Si", 0.1667, 1.0, 0.4915], ["Si", 0.3333, 0.3333, 0.4915], ["Si", 0.5, 0.6667, 0.4915], ["Si", 0.5, 0.1667, 0.4915], ["Si", 0.6667, 0.5, 0.4915], ["Si", 0.8333, 0.8333, 0.4915], ["Si", 0.6667, 1.0, 0.4915], ["Si", 0.8333, 0.3333, 0.4915], ["Si", 0.0, 0.6667, 0.4915], ["Si", 0.0, 0.1667, 0.4915], ["C", 0.1667, 0.6667, 0.4776], ["C", 0.3333, 0.0, 0.4776], ["C", 0.1667, 0.1667, 0.4776], ["C", 0.3333, 0.5, 0.4776], ["C", 0.5, 0.8333, 0.4776], ["C", 0.5, 0.3333, 0.4776], ["C", 0.6667, 0.6667, 0.4776], ["C", 0.8333, 0.0, 0.4776], ["C", 0.6667, 0.1667, 0.4776], ["C", 0.8333, 0.5, 0.4776], ["C", 0.0, 0.8333, 0.4776], ["C", 0.0, 0.3333, 0.4776], ["Si", 0.1667, 0.6667, 0.4361], ["Si", 0.3333, 0.0, 0.4361], ["Si", 0.1667, 0.1667, 0.4361], ["Si", 0.3333, 0.5, 0.4361], ["Si", 0.5, 0.8333, 0.4361], ["Si", 0.5, 0.3333, 0.4361], ["Si", 0.6667, 0.6667, 0.4361], ["Si", 0.8333, 0.0, 0.4361], ["Si", 0.6667, 0.1667, 0.4361], ["Si", 0.8333, 0.5, 0.4361], ["Si", 0.0, 0.8333, 0.4361], ["Si", 0.0, 0.3333, 0.4361], ["C", 1.0, 0.5, 0.4224], ["C", 0.1667, 0.8333, 0.4224], ["C", 0.0, 0.0, 0.4224], ["C", 0.1667, 0.3333, 0.4224], ["C", 0.3333, 0.6667, 0.4224], ["C", 0.3333, 0.1667, 0.4224], ["C", 0.5, 0.5, 0.4224], ["C", 0.6667, 0.8333, 0.4224], ["C", 0.5, 1.0, 0.4224], ["C", 0.6667, 0.3333, 0.4224], ["C", 0.8333, 0.6667, 0.4224], ["C", 0.8333, 0.1667, 0.4224], ["Si", 1.0, 0.5, 0.3808], ["Si", 0.1667, 0.8333, 0.3808], ["Si", 0.0, 0.0, 0.3808], ["Si", 0.1667, 0.3333, 0.3808], ["Si", 0.3333, 0.6667, 0.3808], ["Si", 0.3333, 0.1667, 0.3808], ["Si", 0.5, 0.5, 0.3808], ["Si", 0.6667, 0.8333, 0.3808], ["Si", 0.5, 1.0, 0.3808], ["Si", 0.6667, 0.3333, 0.3808], ["Si", 0.8333, 0.6667, 0.3808], ["Si", 0.8333, 0.1667, 0.3808], ["C", 0.1667, 0.6667, 0.367], ["C", 0.3333, 0.0, 0.367], ["C", 0.1667, 0.1667, 0.367], ["C", 0.3333, 0.5, 0.367], ["C", 0.5, 0.8333, 0.367], ["C", 0.5, 0.3333, 0.367], ["C", 0.6667, 0.6667, 0.367], ["C", 0.8333, 0.0, 0.367], ["C", 0.6667, 0.1667, 0.367], ["C", 0.8333, 0.5, 0.367], ["C", 0.0, 0.8333, 0.367], ["C", 0.0, 0.3333, 0.367], ["H", 0.1667, 0.6667, 0.3435], ["H", 0.3333, 0.0, 0.3435], ["H", 0.1667, 0.1667, 0.3435], ["H", 0.3333, 0.5, 0.3435], ["H", 0.5, 0.8333, 0.3435], ["H", 0.5, 0.3333, 0.3435], ["H", 0.6667, 0.6667, 0.3435], ["H", 0.8333, 0.0, 0.3435], ["H", 0.6667, 0.1667, 0.3435], ["H", 0.8333, 0.5, 0.3435], ["H", 0.0, 0.8333, 0.3435], ["H", 0.0, 0.3333, 0.3435], ["Si", 0.9984, 0.5004, 0.0005], ["Si", 0.1655, 0.8345, 0.9988], ["Si", 0.0008, 0.997, 0.9989], ["Si", 0.1691, 0.3384, 0.9994], ["Si", 0.3358, 0.6681, 0.0003], ["Si", 0.337, 0.1714, 0.9985], ["Si", 0.5022, 0.5051, 0.0001], ["Si", 0.6704, 0.8328, 0.0002], ["Si", 0.5039, 0.0011, 0.0007], ["Si", 0.6693, 0.3337, 0.0013], ["Si", 0.8334, 0.6657, 0.0014], ["Si", 0.8326, 0.1667, 1.0], ["C", 0.1679, 0.6686, 0.0127], ["C", 0.3343, 0.0017, 0.0122], ["C", 0.1674, 0.168, 0.0119], ["C", 0.3349, 0.5014, 0.0143], ["C", 0.5026, 0.8337, 0.0136], ["C", 0.5019, 0.3364, 0.013], ["C", 0.6683, 0.667, 0.0147], ["C", 0.8362, 0.0012, 0.013], ["C", 0.6678, 0.1674, 0.0149], ["C", 0.8336, 0.5005, 0.015], ["C", 0.0007, 0.8329, 0.014], ["C", 0.0007, 0.3338, 0.0132], ["Si", 0.1668, 0.6672, 0.0548], ["Si", 0.3332, 0.0003, 0.0546], ["Si", 0.1666, 0.1668, 0.0545], ["Si", 0.3336, 0.5001, 0.0554], ["Si", 0.5005, 0.8332, 0.0552], ["Si", 0.5002, 0.3339, 0.055], ["Si", 0.6667, 0.6664, 0.0557], ["Si", 0.834, 0.0001, 0.0549], ["Si", 0.6669, 0.1668, 0.0557], ["Si", 0.8332, 0.5, 0.0558], ["Si", 0.0001, 0.8332, 0.0553], ["Si", 0.0001, 0.3332, 0.055], ["C", 0.1667, 0.5, 0.069], ["C", 0.3333, 0.8333, 0.069], ["C", 0.1667, 1.0, 0.069], ["C", 0.3333, 0.3333, 0.069], ["C", 0.5, 0.6667, 0.069], ["C", 0.5, 0.1667, 0.069], ["C", 0.6667, 0.5, 0.069], ["C", 0.8333, 0.8333, 0.069], ["C", 0.6667, 1.0, 0.069], ["C", 0.8333, 0.3333, 0.069], ["C", 0.0, 0.6667, 0.069], ["C", 0.0, 0.1667, 0.069], ["Si", 0.1667, 0.5, 0.1106], ["Si", 0.3333, 0.8333, 0.1106], ["Si", 0.1667, 1.0, 0.1106], ["Si", 0.3333, 0.3333, 0.1106], ["Si", 0.5, 0.6667, 0.1106], ["Si", 0.5, 0.1667, 0.1106], ["Si", 0.6667, 0.5, 0.1106], ["Si", 0.8333, 0.8333, 0.1106], ["Si", 0.6667, 1.0, 0.1106], ["Si", 0.8333, 0.3333, 0.1106], ["Si", 0.0, 0.6667, 0.1106], ["Si", 0.0, 0.1667, 0.1106], ["C", 0.1667, 0.6667, 0.1245], ["C", 0.3333, 0.0, 0.1245], ["C", 0.1667, 0.1667, 0.1245], ["C", 0.3333, 0.5, 0.1245], ["C", 0.5, 0.8333, 0.1245], ["C", 0.5, 0.3333, 0.1245], ["C", 0.6667, 0.6667, 0.1245], ["C", 0.8333, 0.0, 0.1245], ["C", 0.6667, 0.1667, 0.1245], ["C", 0.8333, 0.5, 0.1245], ["C", 0.0, 0.8333, 0.1245], ["C", 0.0, 0.3333, 0.1245], ["Si", 0.1667, 0.6667, 0.166], ["Si", 0.3333, 0.0, 0.166], ["Si", 0.1667, 0.1667, 0.166], ["Si", 0.3333, 0.5, 0.166], ["Si", 0.5, 0.8333, 0.166], ["Si", 0.5, 0.3333, 0.166], ["Si", 0.6667, 0.6667, 0.166], ["Si", 0.8333, 0.0, 0.166], ["Si", 0.6667, 0.1667, 0.166], ["Si", 0.8333, 0.5, 0.166], ["Si", 0.0, 0.8333, 0.166], ["Si", 0.0, 0.3333, 0.166], ["C", 1.0, 0.5, 0.1797], ["C", 0.1667, 0.8333, 0.1797], ["C", 0.0, 0.0, 0.1797], ["C", 0.1667, 0.3333, 0.1797], ["C", 0.3333, 0.6667, 0.1797], ["C", 0.3333, 0.1667, 0.1797], ["C", 0.5, 0.5, 0.1797], ["C", 0.6667, 0.8333, 0.1797], ["C", 0.5, 1.0, 0.1797], ["C", 0.6667, 0.3333, 0.1797], ["C", 0.8333, 0.6667, 0.1797], ["C", 0.8333, 0.1667, 0.1797], ["Si", 1.0, 0.5, 0.2213], ["Si", 0.1667, 0.8333, 0.2213], ["Si", 0.0, 0.0, 0.2213], ["Si", 0.1667, 0.3333, 0.2213], ["Si", 0.3333, 0.6667, 0.2213], ["Si", 0.3333, 0.1667, 0.2213], ["Si", 0.5, 0.5, 0.2213], ["Si", 0.6667, 0.8333, 0.2213], ["Si", 0.5, 1.0, 0.2213], ["Si", 0.6667, 0.3333, 0.2213], ["Si", 0.8333, 0.6667, 0.2213], ["Si", 0.8333, 0.1667, 0.2213], ["C", 0.1667, 0.6667, 0.2351], ["C", 0.3333, 0.0, 0.2351], ["C", 0.1667, 0.1667, 0.2351], ["C", 0.3333, 0.5, 0.2351], ["C", 0.5, 0.8333, 0.2351], ["C", 0.5, 0.3333, 0.2351], ["C", 0.6667, 0.6667, 0.2351], ["C", 0.8333, 0.0, 0.2351], ["C", 0.6667, 0.1667, 0.2351], ["C", 0.8333, 0.5, 0.2351], ["C", 0.0, 0.8333, 0.2351], ["C", 0.0, 0.3333, 0.2351], ["H", 0.1667, 0.6667, 0.2587], ["H", 0.3333, 0.0, 0.2587], ["H", 0.1667, 0.1667, 0.2587], ["H", 0.3333, 0.5, 0.2587], ["H", 0.5, 0.8333, 0.2587], ["H", 0.5, 0.3333, 0.2587], ["H", 0.6667, 0.6667, 0.2587], ["H", 0.8333, 0.0, 0.2587], ["H", 0.6667, 0.1667, 0.2587], ["H", 0.8333, 0.5, 0.2587], ["H", 0.0, 0.8333, 0.2587], ["H", 0.0, 0.3333, 0.2587], ["O", 0.0163, 0.0084, 0.6387], ["O", 0.1773, 0.0441, 0.9154], ["O", 0.655, 0.7048, 0.7915], ["Ta", 0.9942, 0.4956, 0.6842], ["O", 0.3389, 0.7762, 0.8853], ["O", 0.6583, 0.9913, 0.9099], ["Sn", 0.6964, 0.7875, 0.751], ["O", 0.8006, 0.317, 0.917], ["O", 0.5546, 0.5097, 0.8442], ["Ta", 0.0355, 0.8678, 0.9329], ["O", 0.5073, 0.1496, 0.9217], ["Ta", 0.5621, 0.2046, 0.7623], ["O", 0.6542, 0.3942, 0.7643], ["O", 0.3385, 0.6607, 0.9644], ["Ta", 0.1319, 0.3922, 0.7844], ["O", 0.906, 0.4901, 0.7243], ["O", 0.9675, 0.4876, 0.8718], ["O", 0.8161, 0.1609, 0.9642], ["O", 0.3514, 0.1269, 0.7647], ["Ta", 0.0929, 0.8552, 0.838], ["O", 0.6407, 0.5003, 0.6851], ["O", 0.6449, 0.8064, 0.6374], ["O", 0.684, 0.5157, 0.9205], ["O", 0.8462, 0.2875, 0.6894], ["O", 0.1461, 0.0103, 0.6855], ["O", 0.5581, 0.9864, 0.8512], ["Ta", 0.5084, 0.6305, 0.8189], ["O", 0.8464, 0.8121, 0.9172], ["Ta", 0.9314, 0.5175, 0.8299], ["O", 0.3457, 0.6941, 0.639], ["O", 0.5269, 0.6872, 0.6858], ["O", 0.9977, 0.659, 0.9193], ["O", 0.1521, 0.309, 0.6388], ["O", 0.526, 0.498, 0.6373], ["O", 0.157, 0.5142, 0.6963], ["O", 0.5268, 0.1938, 0.6857], ["Ta", 0.3628, 0.2041, 0.9205], ["O", 0.1843, 0.3663, 0.9635], ["Ta", 0.6738, 0.672, 0.6655], ["Ta", 0.8311, 0.48, 0.9372], ["O", 0.3239, 0.3063, 0.6871], ["O", 0.2221, 0.5703, 0.7634], ["O", 0.9929, 0.4956, 0.6407], ["O", 0.3386, 0.1916, 0.6378], ["O", 0.1503, 0.8389, 0.9626], ["O", 0.6825, 0.3335, 0.9652], ["O", 0.8259, 0.7132, 0.7419], ["O", 0.6045, 0.14, 0.7984], ["O", 0.9768, 0.4972, 0.9651], ["O", 0.3558, 0.8091, 0.7012], ["Ta", 0.1241, 0.6566, 0.8861], ["O", 0.524, 0.0074, 0.9652], ["O", 0.4391, 0.2468, 0.879], ["O", 0.4961, 0.7287, 0.7422], ["Ta", 0.3259, 0.7498, 0.7428], ["O", 0.904, 0.686, 0.8358], ["Sn", 0.6752, 0.1618, 0.6633], ["Ta", 0.6649, 0.1309, 0.9366], ["O", 0.3334, 0.4808, 0.8052], ["O", 0.6476, 0.3148, 0.6379], ["O", 0.3469, 0.1889, 0.9626], ["O", 0.3456, 0.3723, 0.9174], ["O", 0.8377, 0.6914, 0.6371], ["O", 0.5842, 0.7479, 0.8567], ["O", 0.5066, 0.5274, 0.9637], ["Ta", 0.3079, 0.5135, 0.9362], ["O", 0.1441, 0.2139, 0.7865], ["O", 0.8192, 0.992, 0.7465], ["O", 0.4087, 0.2418, 0.8158], ["O", 0.3056, 0.9552, 0.8239], ["O", 0.4448, 0.7665, 0.8125], ["Ta", 0.9434, 0.6329, 0.7506], ["O", 0.1498, 0.8383, 0.6369], ["O", 0.8269, 0.6565, 0.9648], ["O", 0.6806, 0.8173, 0.9647], ["Ta", 0.468, 0.9527, 0.8123], ["O", 0.0201, 0.6911, 0.6862], ["O", 0.1842, 0.5378, 0.9114], ["Ta", 0.1378, 0.1787, 0.67], ["O", 0.8221, 0.1613, 0.637], ["O", 0.5087, 0.6758, 0.915], ["Ta", 0.6658, 0.6775, 0.9359], ["Ta", 0.5348, 0.8525, 0.8811], ["O", 0.1111, 0.8355, 0.881], ["O", 0.0829, 0.895, 0.7941], ["O", 0.1419, 0.0515, 0.8388], ["Ta", 0.5384, 0.3324, 0.8451], ["O", 0.0088, 0.1701, 0.6967], ["O", 0.411, 0.9038, 0.7691], ["O", 0.5056, 0.9892, 0.6387], ["O", 0.6648, 0.1522, 0.7368], ["Sn", 0.8539, 0.1674, 0.7252], ["Ta", 0.2206, 0.098, 0.7968], ["Ta", 0.0208, 0.8407, 0.666], ["O", 0.8385, 0.8138, 0.6843], ["Ta", 0.4746, 0.8194, 0.6701], ["O", 0.1401, 0.7532, 0.7432], ["Ta", 0.4884, 0.3245, 0.6675], ["O", 0.7333, 0.3775, 0.8376], ["O", 0.9356, 0.5604, 0.7883], ["O", 0.1402, 0.6868, 0.8409], ["O", 0.9895, 0.3014, 0.7556], ["O", 0.6431, 0.9854, 0.6851], ["O", 0.0014, 0.9751, 0.963], ["O", 0.0277, 0.4076, 0.8155]]}, "definitions": "The barrier for holes is the channel's valence edge less the insulator's, and that for electrons is the insulator's conduction edge less the channel's. By our own rule, the glass's valence edge passes over one filled level for every 20 anions, which in oxides usually puts it 0.2 to 0.7 eV under the highest, and with nitrogen can put it further. Its conduction edge passes over up to as many empty levels that are spread over fewer than ten atoms.", "run_times": ["r²SCAN and HSE06 on the channel's crystal (8 atoms): 8 s on 16 vCPUs (Intel Xeon).", "melt, quench and vibrations of the glass with PET-MAD, 6 runs (100 atoms): 911 to 2,819 s each on 4 vCPUs (AMD EPYC, Intel Xeon).", "r²SCAN relaxation of the glass in the DFT code, 6 runs (100 atoms): 251 to 577 s each on 16 vCPUs (Intel Xeon).", "levels of the glass in the DFT code, once with HSE06 and twice with dielectric-dependent PBE0, 6 runs (100 atoms): 369 to 763 s each on 16 vCPUs (Intel Xeon).", "melt and quench of the insulator on the channel with PET-MAD, 10 runs (273 atoms): 1,019 to 1,316 s each on 16 vCPUs (AMD EPYC).", "r²SCAN relaxation of the stack in the DFT code, 10 runs (369 atoms): 295 to 936 s each on 16 vCPUs (Intel Xeon)."]}